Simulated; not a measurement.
{"formula": "CuP10", "space_group": "P-1", "property": "point defect", "of": {"defect": "Se on P's site", "site": ["P", "2i", 0.2504, 0.9054, 0.5453]}, "method": {"name": "HSE06 supercell at one k-point, with the atoms held where r²SCAN+rVV10 left them after a search in PBEsol, and corrected for its size", "program": "VASP 6.6.1, with our DFT code for the band gap and the permittivities, and pydefect 0.10.1 for the correction"}, "notes": ["Only the nearest neighbours are listed, so longer bonds may be left out.", "The remaining notes are on the crystal's structure and ground state.", "The gap in r²SCAN+rVV10 is typically 20 to 30% too narrow, by our tests."], "caution": "Some of these results are doubtful; see the notes after them.", "values": {"host_band_gap_eV": 1.67, "stable_charges": [1, 0, -1], "transition_levels": [{"charges": "+1/0", "above_valence_band_eV": 1.4, "below_conduction_band_eV": 0.28}, {"charges": "0/-1", "above_valence_band_eV": 1.55, "below_conduction_band_eV": 0.12}]}, "structure": {"cell": {"a": 7.114, "b": 11.495, "c": 11.83, "alpha": 68.08, "beta": 83.5, "gamma": 84.02}, "sites": [["Cu", "2i", 0.2294, 0.1176, 0.468], ["Cu", "2i", 0.2262, 0.823, 0.7524], ["P", "2i", 0.0542, 0.3203, 0.9201], ["P", "2i", 0.0547, 0.5482, 0.6916], ["P", "2i", 0.0619, 0.8305, 0.462], ["P", "2i", 0.0672, 0.1018, 0.2005], ["P", "2i", 0.1626, 0.8968, 0.2638], ["P", "2i", 0.1672, 0.6307, 0.5004], ["P", "2i", 0.1725, 0.1276, 0.0086], ["P", "2i", 0.1848, 0.355, 0.7338], ["P", "2i", 0.2258, 0.4393, 0.9776], ["P", "2i", 0.2491, 0.2044, 0.259], ["P", "2i", 0.2504, 0.9054, 0.5453], ["P", "2i", 0.239, 0.6117, 0.795], ["P", "2i", 0.4796, 0.4271, 0.2918], ["P", "2i", 0.4892, 0.6497, 0.0567], ["P", "2i", 0.4766, 0.9063, 0.2677], ["P", "2i", 0.4881, 0.1594, 0.5327], ["P", "2i", 0.4794, 0.6381, 0.5127], ["P", "2i", 0.4849, 0.1471, 0.0131], ["P", "2i", 0.4925, 0.8862, 0.7923], ["P", "2i", 0.5002, 0.6278, 0.2487]], "relaxed_in": "r²SCAN+rVV10", "starting_structure": "a calculated one from the Materials Project"}, "ground_state": {"method": "r²SCAN+rVV10", "program": "our DFT code", "energy_above_hull_meV_per_atom": 0, "magnetic_order": "none"}, "notes_on_the_results": {"notes": ["Charges from +1 to −1 were calculated, in a supercell of 88 atoms whose images lie 12.9 Å apart. There, at one mean-value k-point, away from Γ, VASP relaxed 13 defect structures with PBEsol, and then, with r²SCAN+rVV10, the best at each charge that the defect held. A relaxation stops, often at its first step in the second functional, once it is predicted to gain under 4 meV more in the first or 8 meV in the second, and that gain is counted. One that runs out of steps may have up to 50 meV left. The size correction (after Kumagai and Oba) uses a static permittivity of 7.8 to 12.4 by axis. Of three sites it is on the one that is lowest at a charge of +1, by 0.07 and 0.20 eV in PBEsol. Its other charges were started only there, and on another site its levels may differ. Of the 20 sites that P has, only three were calculated.", "VASP then ran HSE06 on three of the defect's structures and on the perfect cell, with the atoms held. Those are the states that were stable in r²SCAN or might become so, and the hybrid hasn't tested any other charge. The valence-band top is the perfect cell's highest level, moved by r²SCAN's step from its k-point to the true top, and the gap of 1.7 eV is HSE06's by our DFT code.", "As the Fermi level rises through the gap, the defect's charge goes from +1 to 0, then −1. (+1/0) lies 1.40 eV above the valence-band top and 0.28 eV below the conduction-band bottom. (0/−1) lies 1.55 eV above the valence-band top and 0.12 eV below the conduction-band bottom.", "Counting from the valence-band top, the study from r²SCAN+rVV10's energies, in the same gap, has (+1/0) at 1.22 eV; (0/−1) at 1.46 eV.", "At a charge of +1, it has 2 P at 2.30 Å and 2 Cu at 2.44 Å, where P had 2 P at 2.17 Å and 2 Cu at 2.26 Å. At a charge of 0, with one unpaired electron and 70% of the atoms' spin on one P and one Se, it has 2 P at 2.25 to 2.66 Å and 2 Cu at 2.40 to 2.45 Å, where P had 2 P at 2.17 Å and 2 Cu at 2.26 Å. At a charge of −1, it has 1 P at 2.23 Å and 2 Cu at 2.39 Å, where P had 2 P at 2.17 Å and 2 Cu at 2.26 Å (of which 1 P is now 3.09 Å away), and one P atom has moved 0.8 Å away from the defect's site.", "The charge 0 is stable by only 0.08 eV, which is within this method's error, so it may not be stable at all."], "on_the_method": {"known_error": "Twenty donors' levels were 0.13 eV from measured ones on average, but the eight deeper than 0.1 eV were 0.3 off and the worst 1.2."}}, "run_times": {"this_property": ["Our DFT code, r²SCAN single point, 2 runs (44 atoms): 15 s (12 k-points) and 27 s (54 k-points) on 16 vCPUs (AMD EPYC).", "Our DFT code, r²SCAN single point with band energies, 3 runs (44 atoms, 12 k-points): from 28 s (bands at 45 k-points) to 51 s (bands at 84 k-points) on 16 vCPUs (AMD EPYC), summing to 1.9 min.", "Our DFT code, HSE06 single point with band energies (44 atoms, 8 k-points, bands at 5 k-points): 7.0 min on 32 vCPUs (AMD EPYC).", "Our DFT code, r²SCAN single point with band energies (44 atoms, 24 k-points, bands at 4 k-points): 15 s on 16 vCPUs (AMD EPYC).", "Our DFT code, r²SCAN DFPT Γ-point phonons, permittivity and Born charges with their ground state (44 atoms, 36 k-points, further k-points of its own for the field's response): 10 min on 16 vCPUs (AMD EPYC).", "pydefect, finite-size charge corrections, 14 runs: 2 to 3 s each on 4 vCPUs (AMD EPYC), summing to 30 s.", "Its runs, timed or not, include those on the perfect crystal, and the semilocal search for the defect's structures."]}}